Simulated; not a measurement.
{"formula": "WC", "space_group": "P-6m2", "property": "relaxed structure and ground state", "method": {"name": "PBE", "program": "VASP 6.6.1", "in_general": "The crystal is relaxed with density functional theory in VASP, a plane-wave PAW code, using PBE, a GGA functional, with spin. DFT starts from a learned potential's guess (PET-MAD or PET-OMat) where that lies near the starting structure, and from the starting structure too where the guess goes far. A few collinear magnetic orders are tried wherever a moment survives, and the relaxation keeps the starting symmetry unless such an order lowers it. All this is at 0 K, for perfectly ordered crystals, without zero-point energy, spin–orbit coupling, a Hubbard U or long-range dispersion forces. VASP gives the energies, forces and stresses, and our own optimiser moves the atoms and the cell, with the stress corrected for the finite cutoff."}, "structure": {"cell": {"a": 2.922, "c": 2.847}, "sites": [["W", "1a", 0, 0, 0], ["C", "1d", "1/3", "2/3", 0.5]], "relaxed_in": "PBE", "starting_structure": "a measured one from the Crystallography Open Database", "before_relaxation": {"space_group": "P-6m2", "cell": {"a": 2.906, "c": 2.838}, "sites": [["W", "1a", 0, 0, 0], ["C", "1d", "1/3", "2/3", 0.5]]}}, "values": {"volume_Å3_per_atom": 10.53, "density_g_per_cm3": 15.45, "formation_energy_eV_per_atom": -0.14, "band_gap_eV": 0.0, "magnetic_order": "none"}, "measured": ["Measured at 300 K: a = 2.906 Å and c = 2.838 Å (Litasov et al., Journal of Applied Physics, 2010; COD 1501516). The relaxed volume is 1.4% larger."], "notes_on_the_results": {"notes": ["Relaxed WC: space group P-6m2, 2 atoms in the primitive cell, 10.53 Å³ per atom, 15.45 g/cm³", "Neighbours: W has 6 C at 2.21 Å and 8 W (2 at 2.85 and 6 at 2.92 Å) [WC₆ trigonal prism]. C has 6 W at 2.21 Å.", "Formation energy: −0.140 eV per atom, from bcc W (space group Im-3m) and graphite (space group P6_3/mmc).", "Magnetism: no moments. No lower state came from starting with parallel spins.", "Band gap (PBE): none, so it is a metal. Its electrons could fill whole bands, but these overlap the next by at least 1.22 eV. The density of states at the Fermi level, averaged over about 0.1 eV, is 0.15 per eV per atom."]}, "run_times": {"this_calculation": ["VASP, PBE single point, 3 runs (2 atoms, light settings): from 6 s (13×13×13 k-mesh) to 12 s (13×13×13 k-mesh, spin-polarised) on 16 vCPUs, summing to 25 s.", "The learned potential PET-OMat, finite-difference Hessian to precondition DFT's relaxation, 2 runs (2 atoms): 9 to 10 s each on 4 vCPUs (AMD EPYC).", "VASP, PBE relaxation, 2 runs (2 atoms, 2 steps): 17 s (6,156 k-points) and 19 s (14×14×14 k-mesh) on 16 vCPUs.", "VASP, PBE single point with band energies (2 atoms, 14×14×14 k-mesh, bands at 370 k-points): 11 s on 16 vCPUs (Intel Xeon).", "Together these used 20 vCPU-minutes."]}}